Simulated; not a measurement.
{"guest": "F", "face": "ScSi(010)", "about": "F on the face and between the atoms under it. That bears on whether it gathers at the face of a growing film of ScSi, or is buried in it. The face was cut from the crystal with a = 3.98, b = 9.87, c = 3.66 Å, with Sc outermost.", "coverage": "6 F atoms in the cell, or 10.3 on each nm². One goes under the face while the others stay on their sites.", "method": "Plane-wave PAW DFT in VASP 6.6.1, with its usual datasets at 450 eV. rev-vdW-DF2 made the structures, from the proposals of the learned potential PET-MAD. RPBE, BEEF-vdW and r²SCAN+rVV10 are single points on those, with all lengths scaled to each one's own lattice. The face is an ideal one, in a small cell with no other defect, and energies are electronic unless they say otherwise. The slab is Sc24Si24, 12.5 Å thick with its lowest 16 atoms held, in a cell of 0.58 nm² by 26.1 Å. Its k-mesh is 3×3 for structures and 4×4 shifted for energies, which are extrapolated from a Gaussian smearing of 0.2 eV, and have a dipole correction. The slab's runs have no spin, and each state was tested for a magnet from one start in rev-vdW-DF2. Against rev-vdW-DF2's, lengths are +1.2% in RPBE, +0.1% in BEEF-vdW, +0.2% in r²SCAN+rVV10. A depth is measured from the surface that a ball of radius 4 Å traces as it rolls over the film's nuclei. An atom is on the face where that is negative, shallow down to 2.15 Å, and deep from there to 4.3 Å.", "search": "PET-MAD relaxed 64 layers on the lone atom's sites, and DFT 3 of them. The layer is the lowest whose atoms all stay apart and on the face. The atom that goes under is PET-MAD's most weakly bound, among those whose removal moves no other by over 0.9 Å, if there are any. PET-MAD relaxed 451 starts of that atom, on the face and under it, and found 16 minima that leave the other atoms on their sites. DFT relaxed the lowest few of each zone. A zone's state is the lowest that ended there. Any structure in which whole planes of the film had slid was set aside, even if lower, since these values are for the unfaulted film. PET-MAD then tried 96 bands between near minima, and 48 pushes of the atom. A top is the highest saddle that DFT converged on the lowest route that was found between two states, and was followed down on both sides. A route may begin at any site on the face whose depth is less than −0.8 Å, since moves along the face are taken to be easier. A lower state or route may exist, and a hop this near the face needn't have the bulk's barrier. Last, as a test, each buried state with a film atom over 0.6 Å off its clean site was shaken at random, by about 0.08 Å an atom, and relaxed again. One such shake can miss an unstable state.", "known_errors": ["Our check against measurements, mostly quoted ones, had only lone atoms in pure metals, with no halogen and only two on a lattice site. It added the interstitials' zero-point energies. For the deepest H's energy against the enthalpy of solution in the bulk, in 14 cases (H), rev-vdW-DF2 was off by a mean 0.11 eV (24% of their mean size), and by 21% in the changes between them, which met our mark. The first figure is 42% in RPBE, 52% in BEEF-vdW and 23% in r²SCAN+rVV10. For the face's state against the deepest, beside the enthalpy of segregation, in 15 cases (C, S, Si and H), rev-vdW-DF2 was off by a mean 0.29 eV (23% of their mean size), and by 56% in the changes between them, which missed our mark. The first figure is 25% in RPBE, 25% in BEEF-vdW and 30% in r²SCAN+rVV10. Those on a lattice site were off by 0.70 eV (50%) and 0.75 eV (79%), against measurements that we had marked beforehand as weak.", "For the barriers against measured ones, most of which are of diffusion in the bulk and were set beside the inner hop's, in 15 cases (C, H, N and O), rev-vdW-DF2 was off by a mean 0.24 eV (18% of their mean size), and by 34% in the changes between them, which missed our mark. The first figure is 17% in RPBE, 19% in BEEF-vdW and 19% in r²SCAN+rVV10.", "In random samples, the differences between a case's states and tops moved by a mean 0.01 eV (1% of their mean size) and at most 0.10 eV, in 174 cases, with two more k-points each way in rev-vdW-DF2. Lone atoms' formation energies then moved by a mean 0.01 eV (1% of their mean size) and at most 0.14 eV, in 171 cases. The Bader charges' grid wasn't tested.", "Our DFT code, a second code with its own datasets, differed on the energies between states and tops by a mean 0.02 eV (1% of their mean size) and at most 0.14 eV, in 122 cases, and in r²SCAN+rVV10 by a mean 0.02 eV (1% of their mean size) and at most 0.15 eV, in 122 cases. It didn't repeat the formation energies.", "On lattice sites, a larger slab moved those differences in rev-vdW-DF2 by a mean 0.11 eV (13% of their mean size) and at most 0.53 eV, in 18 cases, and the formation energies by a mean 0.09 eV (5% of their mean size) and at most 0.59 eV, in 20 cases.", "Between the atoms, a larger slab moved those differences in rev-vdW-DF2 by a mean 0.08 eV (4% of their mean size) and at most 0.37 eV, in 9 cases, and the formation energies by a mean 0.05 eV (4% of their mean size) and at most 0.20 eV, in 9 cases.", "With three times the starts, on the same potential, 1 of 119 states and 1 of 15 tops were new or over 0.05 eV lower."], "states": {"on the face": {"mean_formation_energy_eV": {"from": "HF less ½ H2, in the gas", "rev-vdW-DF2": -2.05, "RPBE": -1.73, "BEEF-vdW": -2.02, "r²SCAN+rVV10": -2.18, "range": "0.45 eV, 23% of their mean size", "signs": "agree"}, "in_rev-vdW-DF2": {"depth_Å": -1.48, "height_over_the_clean_face's_outermost_atoms_Å": 1.8, "nearest_neighbours_Å": {"Sc": [2.11, 2.12]}, "nearest_other_guest_Å": 2.78, "bader_charge_e": -0.77, "largest_move_of_a_film_atom_Å": 0.95, "strain_energy_of_the_film_without_its_guests_on_the_structures_mesh_eV": 5.01, "wavenumbers_cm-1": "164 251 299", "it_and_its_neighbours_Å": "F 0.00 0.00 1.80; Sc 0.00 -1.72 0.56; Sc 0.00 1.94 0.95; F 0.00 -3.43 1.80; F 1.99 1.94 1.60; F 0.00 3.88 1.80; F -1.99 1.94 1.60; F 3.97 0.00 1.80"}}, "shallow": {"energy_over_that_on_the_face_eV": {"rev-vdW-DF2": 1.2, "RPBE": 1.03, "BEEF-vdW": 1.0, "r²SCAN+rVV10": 1.28, "range": "0.28 eV, 25% of their mean size", "signs": "agree"}, "in_rev-vdW-DF2": {"depth_Å": 1.0, "height_over_the_clean_face's_outermost_atoms_Å": 0.19, "nearest_neighbours_Å": {"Sc": [1.81]}, "nearest_other_guest_Å": 2.73, "bader_charge_e": -0.71, "largest_move_of_a_film_atom_Å": 2.01, "strain_energy_of_the_film_without_its_guests_on_the_structures_mesh_eV": 6.67, "wavenumbers_cm-1": "151 160 573", "it_and_its_neighbours_Å": "F 0.00 0.00 0.19; Sc 0.00 0.09 2.00; F 0.00 2.18 2.00; F -2.13 0.14 2.09; F 3.97 2.38 2.01; F 2.13 0.14 2.09; F 0.00 -1.95 2.10"}}, "deep": {"energy_over_that_on_the_face_eV": {"rev-vdW-DF2": 1.13, "RPBE": 1.26, "BEEF-vdW": 1.25, "r²SCAN+rVV10": 1.07, "range": "0.19 eV, 16% of their mean size", "signs": "agree"}, "in_rev-vdW-DF2": {"depth_Å": 3.41, "height_over_the_clean_face's_outermost_atoms_Å": -3.58, "nearest_neighbours_Å": {"Sc": [2.16, 2.18, 2.23, 2.23], "Si": [2.6, 2.63]}, "nearest_other_guest_Å": 5.61, "bader_charge_e": -0.88, "largest_move_of_a_film_atom_Å": 1.11, "strain_energy_of_the_film_without_its_guests_on_the_structures_mesh_eV": 4.73, "wavenumbers_cm-1": "303 332 358", "it_and_its_neighbours_Å": "F 0.00 0.00 -3.58; Sc -0.01 -1.81 -4.77; Sc -0.01 1.82 -4.79; Sc 1.98 -0.02 -2.56; Sc -2.01 0.02 -2.61; Si -0.03 2.00 -1.91; Si -0.05 -1.90 -1.77; F 1.94 0.19 1.87; F -0.14 -1.75 1.75; F -2.01 0.49 2.00; F -3.95 -1.65 1.79; F 1.95 -3.65 1.95"}}}, "barriers": {"rates": "By transition-state theory for one atom, at kT/h over the highest in free energy of the top and the two states, with no tunnelling or count of equivalent paths. Only that atom vibrates, harmonically and as in rev-vdW-DF2, with modes under 50 cm⁻¹ raised to that. At a top it has the two modes across its own motion.", "°C": [200, 300, 400], "from the face to the shallow state": {"route": "PET-MAD's route has 4 saddles, of which DFT tried the highest 2.", "inward": {"barrier_eV": {"rev-vdW-DF2": 1.31, "RPBE": 1.03, "BEEF-vdW": 1.03, "r²SCAN+rVV10": 1.43, "range": "0.40 eV, 33% of their mean size"}, "rev-vdW-DF2_zero_point_change_to_the_top_eV": -0.01, "rev-vdW-DF2_prefactor_at_300_°C_per_s": "5.0e+12", "log10_rate_constant_per_s": {"rev-vdW-DF2": [-1.2, 1.2, 2.9], "RPBE": [1.9, 3.9, 5.2], "BEEF-vdW": [1.7, 3.7, 5.0], "r²SCAN+rVV10": [-2.5, 0.2, 2.0], "range": [4.4, 3.7, 3.2]}}, "outward": {"no_single_barrier_or_rate": "On PET-MAD the route passes a minimum 1.2 eV under this state, at a depth of -1.1 Å, from which it has to climb 0.7 eV. If it is that deep, it would hold the atom, and the top's height wouldn't give the time that this way takes.", "top_over_this_state_eV": {"rev-vdW-DF2": 0.11, "RPBE": -0.02, "BEEF-vdW": 0.03, "r²SCAN+rVV10": 0.15, "range": "0.17 eV, of values near zero"}}, "top_in_rev-vdW-DF2": {"depth_Å": 0.87, "height_over_the_clean_face's_outermost_atoms_Å": 0.3, "nearest_neighbours_Å": {"Sc": [1.83]}, "nearest_other_guest_Å": 2.77, "bader_charge_e": -0.72, "largest_move_of_a_film_atom_Å": 2.12, "strain_energy_of_the_film_without_its_guests_on_the_structures_mesh_eV": 6.68, "wavenumbers_cm-1": "139 447", "it_and_its_neighbours_Å": "F 0.00 0.00 0.30; Sc 0.00 0.23 2.11; F 0.00 2.35 2.03; F -2.17 0.29 2.15; F 3.97 2.51 1.98; F 2.17 0.29 2.15; F 0.00 -1.65 2.52"}, "minima_on_its_two_sides_in_rev-vdW-DF2": {"outer": {"is": "with a further guest on another site", "depth_Å": -1.12, "eV_against_the_top_on_the_structures_mesh": -1.23}, "inner": {"is": "shallow", "depth_Å": 1.01, "eV_against_the_top_on_the_structures_mesh": -0.1}}}, "from the shallow state to the deep state": {"route": "PET-MAD's route has 2 saddles, of which DFT tried the highest 2. DFT tried the tops of 3 routes.", "inward": {"barrier_eV": {"rev-vdW-DF2": 1.19, "RPBE": 1.11, "BEEF-vdW": 1.3, "r²SCAN+rVV10": 1.27, "range": "0.19 eV, 16% of their mean size"}, "rev-vdW-DF2_zero_point_change_to_the_top_eV": -0.01, "rev-vdW-DF2_prefactor_at_300_°C_per_s": "2.9e+12", "log10_rate_constant_per_s": {"rev-vdW-DF2": [-0.1, 2.1, 3.7], "RPBE": [0.7, 2.8, 4.2], "BEEF-vdW": [-1.3, 1.1, 2.8], "r²SCAN+rVV10": [-1.0, 1.4, 3.0], "range": [2.0, 1.7, 1.4]}}, "outward": {"barrier_eV": {"rev-vdW-DF2": 1.26, "RPBE": 0.88, "BEEF-vdW": 1.06, "r²SCAN+rVV10": 1.49, "range": "0.61 eV, 52% of their mean size"}, "rev-vdW-DF2_zero_point_change_to_the_top_eV": -0.02, "rev-vdW-DF2_prefactor_at_300_°C_per_s": "6.4e+12", "log10_rate_constant_per_s": {"rev-vdW-DF2": [-0.5, 1.9, 3.5], "RPBE": [3.6, 5.3, 6.4], "BEEF-vdW": [1.7, 3.7, 5.1], "r²SCAN+rVV10": [-2.9, -0.1, 1.8], "range": [6.5, 5.4, 4.6]}}, "top_in_rev-vdW-DF2": {"depth_Å": 2.41, "height_over_the_clean_face's_outermost_atoms_Å": -1.98, "nearest_neighbours_Å": {"Si": [1.91], "Sc": [2.11, 2.12]}, "nearest_other_guest_Å": 4.15, "bader_charge_e": -0.94, "largest_move_of_a_film_atom_Å": 1.96, "strain_energy_of_the_film_without_its_guests_on_the_structures_mesh_eV": 6.82, "wavenumbers_cm-1": "308 380", "it_and_its_neighbours_Å": "F 0.00 0.00 -1.98; Si 1.91 -0.01 -1.85; Sc -0.80 -1.84 -2.61; Sc -0.82 1.84 -2.62; F -0.44 2.06 1.88; F -2.94 0.16 2.48; F -0.44 -4.39 2.21; F 1.82 0.27 2.36; F -0.54 -1.57 1.82"}, "minima_on_its_two_sides_in_rev-vdW-DF2": {"outer": {"is": "with a further guest on another site", "depth_Å": 0.39, "eV_against_the_top_on_the_structures_mesh": -1.23}, "inner": {"is": "with one of the film's atoms moved by over 1.5 Å", "depth_Å": 3.04, "eV_against_the_top_on_the_structures_mesh": -0.98}}}}, "doubts": ["Some of these results are doubtful; see the notes after them."], "notes_on_the_results": {"doubts": ["The shallow state isn't the lowest that was found. A structure with a further guest on another site lies 0.07 eV lower, in rev-vdW-DF2 on the structures' mesh, and such structures weren't sought for themselves.", "The top before the shallow state is mainly a motion of other atoms than the one that goes in, so its prefactors are rough.", "The top before the deep state has a whole plane of the film shifted sideways by 0.4 Å, so its energy may depend on the slab's size.", "The top before the deep state has a minimum on its outer side that lies 0.07 eV under that side's state, so the barrier from there is that much higher."]}, "run_times": ["rev-vdW-DF2 single points on a crystal at several volumes in VASP (4 atoms): 665 s on 16 vCPUs (AMD EPYC).", "RPBE single points on a crystal at several volumes in VASP (4 atoms): 237 s on 16 vCPUs (AMD EPYC).", "BEEF-vdW single points on a crystal at several volumes in VASP (4 atoms): 801 s on 16 vCPUs (Intel Xeon).", "r²SCAN+rVV10 single points on a crystal at several volumes in VASP (4 atoms): 716 s on 16 vCPUs (Intel Xeon).", "a search with the learned potential PET-MAD, 9 runs (48 to 54 atoms): 6 to 3,916 s each on 16 vCPUs (AMD EPYC).", "rev-vdW-DF2 relaxation of a slab in VASP, with the learned potential PET-MAD choosing the steps, 20 runs (48 to 54 atoms): 479 to 1,619 s each on 16 vCPUs (AMD EPYC, Intel Xeon).", "rev-vdW-DF2 single point on a slab in VASP, with Bader's charges by critic2, 14 runs (48 to 54 atoms): 371 to 1,234 s each on 16 vCPUs (AMD EPYC, Intel Xeon).", "RPBE, BEEF-vdW and r²SCAN+rVV10 single points on a slab in VASP, 6 runs (48 to 54 atoms): 854 to 2,241 s each on 16 vCPUs (AMD EPYC, Intel Xeon).", "rev-vdW-DF2 test for spin in VASP (48 atoms): 1,075 s on 16 vCPUs (Intel Xeon).", "rev-vdW-DF2 test for spin, force constants of a guest, and single point without it in VASP, 5 runs (54 atoms): 1,859 to 2,996 s each on 16 vCPUs (AMD EPYC).", "rev-vdW-DF2 search for a saddle in VASP, with the learned potential PET-MAD choosing the steps, 6 runs (54 atoms): 745 to 1,765 s each on 16 vCPUs (AMD EPYC, Intel Xeon).", "rev-vdW-DF2 relaxations from a saddle's two sides in VASP, with the learned potential PET-MAD choosing the steps, 2 runs (54 atoms): 2,004 to 4,798 s each on 16 vCPUs (Intel Xeon).", "rev-vdW-DF2 band between two minima in VASP, with the learned potential PET-MAD choosing the steps (54 atoms): 14,108 s on 32 vCPUs (Intel Xeon).", "rev-vdW-DF2 relaxation of a molecule, and its single points in four functionals, in VASP, 2 runs (2 atoms): 132 to 278 s each on 16 vCPUs (AMD EPYC, Intel Xeon)."]}